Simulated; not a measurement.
{"formula": "Ti3FeRu4", "space_group": "P4/mmm", "property": "magnetocrystalline anisotropy and orbital moments", "method": {"name": "r²SCAN with spin–orbit coupling, in the projected form, by second variation, summed by tetrahedra", "program": "dft", "known_error": "On 20 ferromagnetic metals in our tests, given their measured structures and orders, it had the measured easy direction for 16 and the anisotropy constant within a factor of two for 10, but another order can reverse its sign. r²SCAN has no unique form for spins that can tilt. On 60 random magnets with small cells, in the DFT code but with smearing, older PAW data and coarser k-meshes, the spin–orbit part in its multicollinear form, which we trust less, differed from the projected form's by a median of 21%, and had the other sign for 6. In the projected form, second variation came within 10% of self-consistent runs for 56 of the 58 of those that had both."}, "notes": ["These values belong to the calculated collinear order, which may well not be the real one, and another order would have others.", "The anisotropy is for 0 K, and includes the dipolar energy. We haven't tested the orbital moments against measurements.", "An element's sites are numbered as they come in the structure.", "The remaining notes are on the crystal's structure and ground state.", "r²SCAN puts the magnetic metals Cr, Fe and Co too low in energy beside many of their compounds, so one that has been made can seem unstable, most of all where that element is among its competing phases.", "r²SCAN can give a metal moments that are too large, or that the real one lacks, and can choose the wrong order."], "caution": "The crystal's structure or ground state is in some doubt; see the notes after the results.", "structure": {"cell": {"a": 3.059, "c": 12.085}, "sites": [["Ti", "1a", 0, 0, 0], ["Ti", "2g", 0, 0, 0.2562], ["Fe", "1b", 0, 0, 0.5], ["Ru", "2h", 0.5, 0.5, 0.1261], ["Ru", "2h", 0.5, 0.5, 0.3781]], "relaxed_in": "r²SCAN", "starting_structure": "a calculated one from the Alexandria database"}, "values": {"anisotropy_constant_MJ_per_m3": -0.81, "anisotropy_energy_meV_per_magnetic_atom": -0.57, "easy_plane_at_right_angles_to": "c", "direction_is_clear_of_the_k_point_error": true, "field_that_turns_it_out_of_the_plane_T": 4.5, "spin_magnetisation_T": 0.45, "orbital_moments_μB": {"spins along c": {"Ti2": 0.0, "Fe": 0.058, "Ru1": 0.003, "Ru2": 0.018}, "spins along a": {"Ti2": -0.004, "Fe": 0.062, "Ru1": 0.002, "Ru2": 0.02}}}, "ground_state": {"method": "r²SCAN", "program": "dft", "energy_above_hull_meV_per_atom": 12, "magnetic_order": "ferromagnetic", "kind_of_order_is_decided_in_this_method": false}, "notes_on_the_results": {"notes": ["Spin–orbit coupling is added to the collinear state by second variation. In r²SCAN the spin moments within atomic spheres are Ti1 −0.03, Ti2 −0.03, Fe 3.42, Ru1 0.04, Ru2 0.57 μB. The magnetic atoms are taken to be those of Fe.", "The spins lie in the plane at right angles to c. Along c they cost 0.57 meV per magnetic atom more, so K = −0.81 MJ/m³, to within about 0.05 from the k-points and how they are summed.", "In meV per magnetic atom, the energy along a less that along c is made of −0.44 from spin–orbit coupling in second variation with smearing, +0.00 from removing the smearing and −0.14 from the dipolar fields between the atoms (without a sample's shape). Half the change in each element's spin–orbit energy is Ti +0.01, Fe −0.06, Ru −0.38. That splits what two elements cause together equally between them, and would add up to the first part if second order were exact.", "Orbital moments are means over a site's atoms, projected on orthogonalised (Löwdin) atomic orbitals, in second variation, and positive where parallel to the atom's spin.", "As a magnet it has no easy axis, and so no magnetic hardness.", "The dipolar part is summed over the spin density of the run without spin–orbit coupling. It leaves out each atom's field on itself, taking an atom to be all the points that lie nearest to it.", "In its projected form, r²SCAN sees the spin density only along the direction that is being tested, so a tilt of the spins away from that direction has no exchange field.", "The finest k-mesh has 3,456 points. The directions' energies are summed on it by tetrahedra, which have no smearing but converge more slowly with the k-mesh. The density, the spin and orbital moments and the elements' shares have a Gaussian smearing of 0.1 eV. The PAW data and the cutoff, of 561 eV, are the defaults of the DFT code.", "The remaining notes are on the crystal's structure and ground state.", "The magnetic order is undecided, since the lowest states are too close to rank with confidence."]}, "run_times": {"this_property": ["r²SCAN single point (8 atoms, 432 k-points, spin-polarised): 44 s on 4 vCPUs (Intel Xeon).", "NumPy and SciPy, dipolar sum over the spin density: 7 s on 4 vCPUs (Intel Xeon).", "r²SCAN single point with force-theorem magnetic anisotropy, continued from the converged state (8 atoms, 432 k-points, 3,456-point k-mesh for the non-self-consistent bands, spin-polarised): 7.2 min on 4 vCPUs (Intel Xeon).", "Together these used 32 vCPU-minutes."]}}